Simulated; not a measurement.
{"formula": "Co2GaAl", "space_group": "Fm-3m", "property": "surface energy and work function", "of": {"face": "(1 0 0)", "terminations": ["GaAl, with 2 Co at 1.46 Å beneath it as cut", "2 Co, with GaAl at 1.45 Å beneath it as cut"]}, "method": {"name": "r²SCAN on a slab", "program": "dft", "known_error": "In our r²SCAN tests on four faces of Fe and Ni, work functions were 0.25 to 1.0 eV too low, and Fe's mean surface energy matched measurement; other magnets' are untested."}, "notes": ["The slab was started in the crystal's magnetic order, and no other was tried at the face.", "The surface stress is rough: in our test on one face of a metal, it went from 0.8 to 1.9 N/m with the mesh and the thickness.", "The moments are sizes, for each element's outermost atoms, however deep those lie. Each is within a sphere whose radius is about 0.4 of its atom's shortest bond, so a change in that bond at the face changes the value by that alone.", "The cut breaks 25.3 Co–Al (2.46 Å) and 25.3 Co–Ga (2.46 Å) bonds per nm², for the two new faces together.", "The slab's two sides differ, so its energy and stress are their means, and any pair of numbers is in the order of the terminations.", "The slab is bare and stoichiometric. A learned potential (PET-OMat) chose its cut and starting positions, from which r²SCAN relaxed it, with its middle held. A reconstruction may have been missed, and no other thickness was tried.", "The remaining notes are on the crystal's structure and ground state.", "r²SCAN puts the magnetic metals Cr, Fe and Co too low in energy beside many of their compounds, so one that has been made can seem unstable, most of all where that element is among its competing phases.", "r²SCAN can give a metal moments that are too large, or that the real one lacks, and can choose the wrong order."], "caution": "Some of these results are doubtful; see the notes after them.", "values": {"mean_surface_energy_J_per_m2": 2.57, "work_function_eV": [4.04, 4.21], "mean_tensile_surface_stress_averaged_over_directions_N_per_m": 2.8, "outer_atoms_move_out_from_slab_middle_A": [{"Ga": 0.06, "Al": -0.05}, {"Co": 0.12}], "moment_within_spheres_of_topmost_atoms_μB": [{"Co": 0.74}, {"Co": 1.81}], "their_moment_within_spheres_in_the_crystal_μB": [{"Co": 0.7}, {"Co": 0.7}]}, "structure": {"cell": {"a": 5.69}, "sites": [["Co", "8c", 0.25, 0.25, 0.25], ["Ga", "4a", 0, 0, 0], ["Al", "4b", 0.5, 0.5, 0.5]], "relaxed_in": "r²SCAN", "starting_structure": "a calculated one from the Alexandria database", "slab": {"atoms": 16, "thickness_A": 11.6, "surface_cell": {"a": 3.98, "b": 3.98, "gamma": 90.0}}}, "ground_state": {"method": "r²SCAN", "program": "dft", "energy_above_hull_meV_per_atom": 2, "magnetic_order": "antiferromagnetic"}, "notes_on_the_results": {"notes": ["Those differ slightly, which adds to the error of any difference between the runs, and can by itself fail a check.", "Another cut of this face gives 2.61 J/m².", "The remaining notes are on the crystal's structure and ground state.", "In its magnetic order, a distortion strains the crystal by up to 2.2%, which is averaged out in the structure that is given."]}, "run_times": {"this_property": ["The learned potential PET-OMat, first guess at the structure, which DFT may not use (8 atoms): 15 s on 4 vCPUs (Intel Xeon).", "The learned potential PET-OMat, screening and relaxations of candidate slabs, 3 runs (at most 96 atoms): from 27 s (1 face) to 76 s (7 faces) on 16 vCPUs, summing to 2.5 min.", "r²SCAN relaxation in a fixed cell, 5 runs (spin-polarised, cell with vacuum): from 61 s (32 atoms, 49 k-points, 5 steps) to 7.5 min (64 atoms, 30 k-points, 6 steps) on 16 vCPUs, summing to 18 min.", "r²SCAN single point, 11 runs (spin-polarised): from 10 s (8 atoms, 2,352 k-points) to 5.2 min (64 atoms, 56 k-points, cell with vacuum) on 16 vCPUs, summing to 22 min.", "r²SCAN relaxation in a fixed cell (16 atoms, 100 k-points, spin-polarised, cell with vacuum, 5 steps): 13 min on 16 vCPUs (Intel Xeon).", "Together these used 15 vCPU-hours.", "These runs were for 6 cuts of its faces together."]}}